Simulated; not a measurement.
{"formula": "SrCu2O4", "space_group": "I4_1/a", "property": "point defect", "of": {"defect": "interstitial H"}, "method": {"name": "HSE06 supercell at one k-point, with the atoms held where r²SCAN left them after a search in PBEsol, and corrected for its size", "program": "VASP 6.6.1, with our DFT code for the band gap and the permittivities, and pydefect 0.10.1 for the correction"}, "notes": ["Charges from +1 to −1 were calculated, in a supercell of 70 atoms whose images lie 9.5 Å apart. There, at one mean-value k-point, away from Γ, VASP relaxed eleven defect structures with PBEsol, and then, with r²SCAN, the best at each charge that the defect held. A relaxation stops, often at its first step in the second functional, once it is predicted to gain under 4 meV more in the first or 8 meV in the second, and that gain is counted. One that runs out of steps may have up to 50 meV left. The size correction (after Kumagai and Oba) uses a static permittivity of 9.6 to 14.7 by axis.", "Only its likeliest places were calculated, so a lower one may have been missed. Only the nearest neighbours are listed, so longer bonds may be left out.", "The remaining notes are on the crystal's structure and ground state.", "In our tests on oxides and fluorides of Cu or Ag that is beyond divalent, the gap in r²SCAN was typically 45 to 65% narrower than HSE06's, which may itself be too wide."], "caution": "Some of these results are doubtful; see the notes after them.", "structure": {"origin_choice": 2, "cell": {"a": 5.954, "c": 9.464}, "sites": [["Sr", "4a", 0, 0.25, 0.125], ["Cu", "8d", 0, 0, 0.5], ["O", "16f", 0.1426, 0.0103, 0.3283]], "relaxed_in": "r²SCAN", "starting_structure": "a calculated one, made by putting other elements into a structure from the Materials Project or the Crystallography Open Database and relaxing it with the learned potential PET-OMat"}, "values": {"host_band_gap_eV": 2.31, "stable_charges": [1, 0], "transition_levels": [{"charges": "+1/0", "above_valence_band_eV": 1.37, "below_conduction_band_eV": 0.95}]}, "ground_state": {"method": "r²SCAN", "program": "our DFT code", "energy_above_hull_meV_per_atom": 0, "magnetic_order": "none"}, "notes_on_the_results": {"notes": ["VASP then ran HSE06 on three of the defect's structures and on the perfect cell, with the atoms held. Those are the states that were stable in r²SCAN or might become so, and the hybrid hasn't tested any other charge. The valence-band top is the perfect cell's highest level, moved by r²SCAN's step from its k-point to the true top, and the gap of 2.3 eV is HSE06's by our DFT code.", "As the Fermi level rises through the gap, the defect's charge goes from +1 to 0. (+1/0) lies 1.37 eV above the valence-band top and 0.95 eV below the conduction-band bottom. No negative state was found to be stable in the gap.", "Counting from the valence-band top, the study from r²SCAN's energies, in the same gap, has (+1/0) at 1.68 eV.", "At a charge of +1, it has 1 O at 0.99 Å. At a charge of 0, with one unpaired electron and 59% of the atoms' spin on one Cu, it has 1 O at 0.98 Å.", "At a charge of 0, HSE06 leaves a force of 0.8 eV/Å, net of any in the perfect cell, on an atom, so that state might gain up to some tenths of an eV by relaxing."], "on_the_method": {"known_error": "This sort of defect wasn't checked systematically, but donors' levels deeper than 0.1 eV were 0.3 eV from measured ones on average, and anion vacancies' 0.5 eV."}}, "run_times": {"this_property": ["Our DFT code, r²SCAN single point (14 atoms, 4×4×4 k-mesh): 5 s on 4 vCPUs (Intel Xeon 6975P-C).", "Our DFT code, HSE06 single point with band energies (14 atoms, 5×5×5 k-mesh, bands at 1 k-point): 53 s on 16 vCPUs (Intel Xeon).", "Our DFT code, r²SCAN single point with band energies (14 atoms, 5×5×5 k-mesh, bands at 4 k-points): 5 s on 4 vCPUs (AMD EPYC).", "Our DFT code, r²SCAN DFPT Γ-point phonons, permittivity and Born charges with their ground state (14 atoms, 128 k-points, further k-points of its own for the field's response): 48 s on 16 vCPUs (Intel Xeon).", "pydefect, finite-size charge corrections, 18 runs: 1 to 3 s each on 4 vCPUs (AMD EPYC), summing to 34 s.", "Its runs, timed or not, include those on the perfect crystal, and the semilocal search for the defect's structures."]}}